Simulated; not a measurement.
{"formula": "La6Mg5Al", "space_group": "Cmmm", "property": "Bader charges", "method": {"name": "r²SCAN, with Bader's analysis of the density", "program": "our DFT code", "known_error": "In our tests on over 100 crystals, our DFT code's and VASP's mean charges of an element differed by 0.01 e in the median, and by about 0.3 e at most, in perchlorates, where our DFT code's match a calculation with all the electrons."}, "notes": ["Sites are numbered by element in the order of the structure's list, and are given only where an element's atoms differ by 0.05 e or more.", "A Bader charge is not an oxidation state: in a salt it's usually smaller, and in an alloy it also counts how the atoms share the space.", "Our own script averages the atoms' charges, and gives any maximum of the density on a bond between two like atoms of a non-metal or metalloid to those atoms.", "Electrons between the atoms, as in an electride, count as an atom's unless the density has a maximum there."], "values": {"mean_charges_e": {"La": 0.73, "Mg": -0.53, "Al": -1.74}, "charges_of_unlike_sites_e": {"La1": 0.79, "La2": 0.7, "Mg1": -0.52, "Mg2": -0.58, "Mg3": -0.49}, "mean_basin_volumes_Å3": {"La": 31.3, "Mg": 28.8, "Al": 37.3}}, "structure": {"cell": {"a": 5.558, "b": 16.688, "c": 7.956}, "sites": [["La", "4k", 0, 0, 0.2633], ["La", "8n", 0, 0.3379, 0.2584], ["Mg", "2b", 0.5, 0, 0], ["Mg", "4i", 0, 0.168, 0], ["Mg", "4j", 0, 0.1713, 0.5], ["Al", "2c", 0.5, 0, 0.5]], "relaxed_in": "r²SCAN", "starting_structure": "a calculated one from the Alexandria database"}, "ground_state": {"method": "r²SCAN", "program": "our DFT code", "energy_above_hull_meV_per_atom": 10, "magnetic_order": "none"}, "run_times": {"this_property": ["Our DFT code, r²SCAN single point with Bader charges (12 atoms, 300 k-points): 16 s on 16 vCPUs (AMD EPYC)."]}}